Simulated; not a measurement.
{"formula": "La2AgGa", "space_group": "P4/mmm", "property": "relaxed structure and formation energy", "method": {"name": "r²SCAN", "program": "dft", "known_error": "On alloys and other crystals with few anions or none in our tests, it missed measured formation enthalpies by 0.05 eV per atom and volumes by 1.5% on average. Its competing phases and elements may have used any of our builds. Put on one zero, their energies agreed within 0.13 meV per atom in nine of ten, but about one magnetic run in fifty ended in another state."}, "notes": ["A learned potential took the relaxation's first steps, and DFT finished it. No distortion of lower symmetry was looked for, except any that an order of spins or orbitals brings, so the crystal may be unstable against one.", "The hull is built from a list of measured and predicted phases of these elements, in the same method. Most of those were relaxed by a learned potential and then loosely by DFT, which in a few left the potential's cell as it was.", "In our tests the cohesive energies of 22 transition metals missed by 0.4 eV per atom on average, and a compound carries its elements' errors in proportion.", "The states at the Fermi level are averaged over about 0.1 eV.", "The formation energy is relative to double hcp La, fcc Ag and α-Ga."], "caution": "Some of these results are doubtful; see the notes after them.", "values": {"formation_energy_eV_per_atom": -0.456, "energy_above_hull_meV_per_atom": 24, "cohesive_energy_eV_per_atom": 3.85, "band_gap_eV": 0.0, "states_at_fermi_level_per_eV_per_atom": 0.61, "unenhanced_sommerfeld_coefficient_mJ_per_K2_per_mol_of_atoms": 1.45, "density_g_per_cm3": 6.94, "volume_Å3_per_atom": 27.23, "magnetic_order": "ferromagnetic", "kind_of_order_is_decided_in_this_method": true, "net_moment_μB_per_formula_unit": 0.33, "dimensions_of_bonding": 3, "is_polar": false, "nearest_neighbours_Å": {"La–Ga": 3.24, "La–Ag": 3.32}, "neighbours": {"La": "4 Ga at 3.24 Å, 4 Ag at 3.32 Å and 6 La (4 at 3.74, 1 at 3.76 and 1 at 4.03 Å)", "Ag": "8 La at 3.32 Å and 4 Ag at 3.74 Å", "Ga": "8 La at 3.24 Å [cube]"}, "shortest_distances_of_other_pairs_Å": {"Ga–Ga": 3.74, "Ag–Ga": 3.9}, "lowest_mixture_of_other_formulas": [{"formula": "LaGa", "space_group": "Cmcm", "share_of_atoms": 0.5, "formation_energy_eV_per_atom": -0.69, "structure_is_from": "the Materials Project"}, {"formula": "LaAg", "space_group": "Pnma", "share_of_atoms": 0.5, "formation_energy_eV_per_atom": -0.268, "structure_is_by_analogy": true}], "energy_above_that_mixture_meV_per_atom": 24}, "structure": {"cell": {"a": 3.738, "c": 7.796}, "sites": [["La", "2g", 0, 0, 0.2585], ["Ag", "1c", 0.5, 0.5, 0], ["Ga", "1d", 0.5, 0.5, 0.5]], "relaxed_in": "r²SCAN", "before_relaxation": {"source": "a calculated one from the Alexandria database", "space_group": "P4/mmm", "cell": {"a": 3.751, "c": 7.78}, "sites": [["La", "2g", 0, 0, 0.2596], ["Ag", "1c", 0.5, 0.5, 0], ["Ga", "1d", 0.5, 0.5, 0.5]]}}, "notes_on_the_results": {"notes": ["Another structure of this formula, one from the Materials Project in space group Fm-3m, lies 1 meV per atom above the crystal, which counts as a tie, and has nearly the same volume.", "DFT often gives a metal weak moments that the real one lacks, so this one's may not be real."]}, "run_times": {"relaxation_and_ground_state": ["The learned potential PET-MAD, first guess at the structure, which DFT may not use (4 atoms): 12 s on 4 vCPUs (AMD EPYC).", "r²SCAN single point, 11 runs: from 6 s (4 atoms, 294 k-points, light settings) to 33 s (8 atoms, 196 k-points, spin-polarised, light settings) on 4 vCPUs (AMD EPYC), summing to 3.2 min.", "r²SCAN relaxation (4 atoms, 384 k-points, spin-polarised, 4 steps): 18 s on 4 vCPUs (AMD EPYC).", "r²SCAN relaxation, 2 runs (4 atoms, 1,960 k-points, 4 steps): 9 s and 20 s (spin-polarised) on 16 vCPUs (AMD EPYC).", "r²SCAN single point with band energies (4 atoms, 1,960 k-points, bands at 205 k-points, spin-polarised): 16 s on 16 vCPUs (AMD EPYC).", "Together these used 27 vCPU-minutes."]}}